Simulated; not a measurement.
{"formula": "Mn(SeO4)2", "space_group": "C2/m", "property": "altermagnetism and spin splitting", "method": {"name": "r²SCAN+rVV10", "program": "dft", "known_error": "Its classing of a given order agreed with a second analysis for all 137 antiferromagnets in our tests, so it is as sure as the calculated order and structure."}, "notes": ["The remaining notes are on the crystal's structure and ground state.", "Without a U, the gap in r²SCAN+rVV10 of a compound with moments on an open d shell can be several times too narrow.", "r²SCAN+rVV10 can choose the wrong magnetic order, or give one to a crystal that really has none."], "caution": "The crystal's structure or ground state is in some doubt; see the notes after the results.", "values": {"is_altermagnet": false, "largest_spin_moment_within_a_sphere_μB": 2.57}, "structure": {"cell": {"a": 9.315, "b": 6.88, "c": 4.669, "beta": 99.77}, "sites": [["Mn", "2a", 0, 0, 0], ["Se", "4i", 0.2017, 0, 0.6599], ["O", "4i", 0.1675, 0, 0.2967], ["O", "4i", 0.373, 0, 0.7568], ["O", "8j", 0.1035, 0.1778, 0.7924]], "relaxed_in": "r²SCAN+rVV10", "starting_structure": "a calculated one from the Alexandria database"}, "ground_state": {"method": "r²SCAN+rVV10", "program": "dft", "energy_above_hull_meV_per_atom": 172, "magnetic_order": "antiferromagnetic"}, "notes_on_the_results": {"notes": ["In the calculated order, spins are opposed in all of the Mn–Mn pairs at 4.67 Å and in all at 5.79 Å. The real crystal's pattern can be another.", "It isn't an altermagnet, since a translation takes one spin's atoms to the other's, which makes the two spins' bands the same at every k-point. None of the orders that were searched is one.", "The remaining notes are on the crystal's structure and ground state.", "The crystal's relaxation moved far from the starting structure."]}}